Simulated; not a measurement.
{"formula": "Ti8C3N4", "space_group": "C2/m", "property": "relaxed structure and formation energy", "method": {"name": "r²SCAN", "program": "dft", "known_error": "On compounds other than oxides and halides in our tests, it missed measured formation enthalpies by 0.06 eV per atom and volumes by 1.6% on average. Its competing phases and elements may have used one too. Put on one zero, their energies agreed within 0.13 meV per atom in nine of ten, but about one magnetic run in fifty ended in another state."}, "notes": ["A learned potential took the relaxation's first steps, and DFT finished it. No distortion of lower symmetry was looked for, except any that an order of spins or orbitals brings, so the crystal may be unstable against one.", "The hull is built from a list of measured and predicted phases of these elements, in the same method. Most of those were relaxed by a learned potential and then loosely by DFT, which in a few left the potential's cell as it was.", "In our tests the cohesive energies of 22 transition metals missed by 0.4 eV per atom on average, and a compound carries its elements' errors in proportion.", "The states at the Fermi level are averaged over about 0.1 eV.", "A label such as Ti1 counts that element's sites, in the structure's order.", "The formation energy is relative to ω-Ti (lower in r²SCAN than its usual form), graphite and N₂ molecules.", "Our list of phases has no other structure of this formula, so none was compared."], "values": {"formation_energy_eV_per_atom": -1.503, "energy_above_hull_meV_per_atom": 26, "cohesive_energy_eV_per_atom": 6.8, "band_gap_eV": 0.0, "states_at_fermi_level_per_eV_per_atom": 0.26, "unenhanced_sommerfeld_coefficient_mJ_per_K2_per_mol_of_atoms": 0.61, "density_g_per_cm3": 5.08, "volume_Å3_per_atom": 10.36, "magnetic_order": "none", "dimensions_of_bonding": 3, "is_polar": false, "nearest_neighbours_Å": {"Ti–N": 2.07, "Ti–C": 2.12}, "neighbours": {"Ti1": "3 C (1 at 2.12 and 2 at 2.13 Å), 3 N (2 at 2.13 and 1 at 2.15 Å) and 12 Ti at 3.00 to 3.03 Å [TiC₃N₃ octahedron]", "Ti2": "3 N (1 at 2.07 and 2 at 2.13 Å), 2 C at 2.13 Å and 12 Ti at 2.92 to 3.11 Å", "Ti3": "4 N (1 at 2.07 and 3 at 2.14 Å), 1 C at 2.13 Å and 12 Ti at 2.92 to 3.12 Å", "Ti4": "2 N at 2.07 and 2.12 Å, 3 C at 2.14 Å and 12 Ti at 2.92 to 3.12 Å", "C1 and C2": "6 Ti at 2.12 to 2.14 Å", "N1 and N3": "6 Ti at 2.12 to 2.15 Å", "N2": "6 Ti at 2.07 Å"}, "lowest_mixture_of_other_formulas": [{"formula": "Ti6C3N2", "space_group": "C2/m", "share_of_atoms": 0.652, "formation_energy_eV_per_atom": -1.376, "structure_is_by_analogy": true}, {"formula": "Ti6CN5", "space_group": "C2/m", "share_of_atoms": 0.267, "formation_energy_eV_per_atom": -1.805, "structure_is_from": "Alexandria"}, {"formula": "Ti6N5", "space_group": "C2/m", "share_of_atoms": 0.082, "formation_energy_eV_per_atom": -1.854, "structure_is_from": "Alexandria"}], "energy_above_that_mixture_meV_per_atom": 26}, "structure": {"cell": {"a": 8.531, "b": 8.537, "c": 6.026, "beta": 134.93}, "sites": [["Ti", "4g", 0, 0.2479, 0], ["Ti", "4h", 0, 0.2576, 0.5], ["Ti", "4i", 0.2574, 0, 0.4991], ["Ti", "4i", 0.2585, 0, 0.0147], ["C", "2a", 0, 0, 0], ["C", "4e", 0.25, 0.25, 0], ["N", "2b", 0, 0.5, 0], ["N", "2d", 0, 0.5, 0.5], ["N", "4f", 0.25, 0.25, 0.5]], "relaxed_in": "r²SCAN", "before_relaxation": {"source": "a calculated one from the Alexandria database", "space_group": "C2/m", "cell": {"a": 8.558, "b": 8.568, "c": 6.049, "beta": 134.91}, "sites": [["Ti", "4g", 0, 0.2481, 0], ["Ti", "4h", 0, 0.2573, 0.5], ["Ti", "4i", 0.2572, 0, 0.4992], ["Ti", "4i", 0.2582, 0, 0.0145], ["C", "2a", 0, 0, 0], ["C", "4e", 0.25, 0.25, 0], ["N", "2b", 0, 0.5, 0], ["N", "2d", 0, 0.5, 0.5], ["N", "4f", 0.25, 0.25, 0.5]]}}, "notes_on_the_results": {"notes": ["The relaxed crystal is itself among the listed phases, one from Alexandria.", "No lower state came from starting with parallel spins.", "Its electrons could fill whole bands, but these overlap the next by at least 0.78 eV."]}, "run_times": {"relaxation_and_ground_state": ["The learned potential PET-MAD, first guess at the structure, which DFT may not use (15 atoms): 12 s on 4 vCPUs (AMD EPYC).", "r²SCAN single point, 5 runs (15 atoms): from 11 s (192 k-points, light settings) to 37 s (8×8×8 k-mesh) on 4 vCPUs, summing to 1.8 min.", "r²SCAN relaxation (15 atoms, 6×6×6 k-mesh, 5 steps): 23 s on 4 vCPUs (AMD EPYC 9R45).", "r²SCAN single point with band energies (15 atoms, 300 k-points, bands at 400 k-points): 67 s on 4 vCPUs (Intel Xeon 6975P-C).", "Together these used 14 vCPU-minutes."]}}